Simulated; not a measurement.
{"molecule": "SnMe3(CH2Ph)", "what": "The cross section and rate for the ionisation of (benzyl)trimethyltin by electrons, with its polarisability, in the gas", "formula": "C10H16Sn", "ligands": {"Me": "methyl", "CH2Ph": "benzyl"}, "about": "Each species is calculated as one molecule in vacuum, in its lowest form found. Molecules are chosen to fill series, and some have never been made.", "series": ["The ions of MMe3(CH2Ph), in the gas", "The ions of SnMe3X, in the gas"], "method": {"structure": "The lowest form found of the neutral, a singlet, from starts that the learned potential OrbMol-v2 proposed. It was relaxed in ωB97X-D3(BJ), in PySCF.", "cross_section": "The binary-encounter-Bethe (BEB) model of Kim and Rudd (Phys. Rev. A 50, 3954), a formula with no fitted constant, on the binding and kinetic energies of Hartree–Fock orbitals from PySCF 2.15.1. Those are in def2-TZVP. The level with the largest share (97%) of the orbital that ωB97X-D3(BJ)'s ion lacks is moved to ωB97M-V's vertical ionisation energy, as is any that lies above that, and the others keep Hartree–Fock's energies, which are often too deep. The rates depend strongly on those levels, so they're rougher than the peak. It's the total over all the ions that a collision gives, but leaves out excitation followed by autoionisation. Orbitals of like energies are listed together. Atoms beyond Ne have that basis uncontracted, and SBKJC core potentials, after Huo and Kim (Chem. Phys. Lett. 319, 576). Ionisation from those cores is left out.", "on_G₀W₀'s_levels": "The same sum, on ωB97X-D3(BJ)'s orbitals in that basis, with their binding energies from PySCF's G₀W₀ (density-fitted, by analytic continuation), and with no level moved. Each estimates a band of the photoelectron spectrum, without spin–orbit coupling, though beyond about 20 eV a real band often breaks up into satellites. Levels that DFT puts deeper than 40 eV only keep DFT's energies, and are marked so. A level's make-up is Löwdin's, in the free atoms' orbitals.", "dipole_and_polarisability": "ωB97M-V without its VV10 term, in PySCF, with all electrons in x2c-TZVPPall and diffuse functions. The polarisability is the electronic part alone, from the dipole in small static fields."}, "checks_against_measurements": ["On 13 measured peak cross sections of main-group molecules (etchants, CO2 and halides of Si, Ga, Ge and Sn), BEB on Hartree–Fock's levels is off by a mean of 1.54 Å² (20.6%), and it misses the limits that were set beforehand (20% in values, 50% in their differences, and 85% of those with the right sign). Its mean signed error is -9.8%, and its largest is 3.71 Å². Its differences between related molecules are 38% off, and 10 of the 11 that are clearly not zero have the right sign. On those 13, BEB on G₀W₀'s levels is off by 22.7%, and misses the limits too. On 7 more (alcohols, oxides of nitrogen and C2H2), which are too few to judge, the two are off by 12.5% and 20.6%, or 16.1% and 19.5% with a rough value for SiMe4.", "The rates, and the cross sections away from the peak, aren't checked.", "On 240 measured photoelectron bands up to 20 eV, of 50 small closed-shell molecules with no metal (matched in order), G₀W₀ is off by a mean of 0.24 eV (1.6%) and at most 1.0 eV, which passes the limit of 3% that was set beforehand. On 58 measured first bands of closed shells, many with heavy atoms, G₀W₀ is off by a mean of 0.15 eV (1.3%) and at most 0.5 eV, which passes the limit of 3% that was set beforehand. Radicals' aren't checked.", "On 16 measured polarisabilities (of hydrides, halides, three metallocenes and OsO4), ωB97M-V is off by a mean of 0.31 Å³ (3.6%), which passes the limit of 6% that was set beforehand, as do its trends. It had no case like this one, so this counts as unchecked."], "vertical_ionisation_energy_eV": {"ωB97M-V": 8.02, "PBE0-D3(BJ)": 7.84, "r²SCAN-D4": 7.74, "B2GP-PLYP-D3(BJ)": 8.03}, "Hartree–Fock_orbitals_[binding_eV,kinetic_eV,electrons]": [[8.2, 29.1, 2, "moved to the ionisation energy"], [9.1, 28.0, 2], [10.6, 25.8, 4], [11.1, 26.9, 2], [13.1, 36.2, 4], [13.7, 27.4, 2], [14.6, 27.3, 6], [14.8, 25.4, 4], [15.0, 24.5, 4], [15.4, 31.9, 2], [15.7, 32.2, 2], [16.3, 18.2, 2], [17.1, 34.9, 4], [18.6, 26.7, 2], [21.5, 37.9, 2], [22.3, 38.1, 2], [24.8, 32.6, 4], [24.8, 37.6, 2], [25.5, 30.4, 2], [27.4, 42.0, 2], [28.2, 39.8, 2], [31.2, 38.9, 2], [305.4, 435.9, 20]], "BEB_cross_section_Å²": {"10 eV": 0.65, "12 eV": 1.93, "15 eV": 4.45, "20 eV": 10.7, "30 eV": 19.5, "50 eV": 26.7, "70 eV": 28.0, "100 eV": 26.9, "200 eV": 21.0, "500 eV": 12.1, "1000 eV": 7.31}, "its_peak": {"eV": 70, "Å²": 28.0}, "BEB_rate_coefficient_for_Maxwellian_electrons_m³_per_s": {"kT = 2 eV": {"value": 1e-15, "with_the_methods'_highest_and_lowest_ionisation_energies": [1e-15, 1.1e-15]}, "kT = 3 eV": {"value": 6.9e-15, "with_the_methods'_highest_and_lowest_ionisation_energies": [6.9e-15, 7.3e-15]}, "kT = 5 eV": {"value": 4.1e-14, "with_the_methods'_highest_and_lowest_ionisation_energies": [4e-14, 4.2e-14]}, "kT = 10 eV": {"value": 2e-13, "with_the_methods'_highest_and_lowest_ionisation_energies": [2e-13, 2e-13]}}, "on_G₀W₀'s_levels": {"G₀W₀_levels_[binding_eV,kinetic_eV,electrons,make-up]": [[8.2, 30.9, 2, "89% C 2p"], [9.0, 30.0, 2, "98% C 2p"], [10.1, 26.7, 4, "72% C 2p"], [10.5, 28.7, 2, "83% C 2p"], [12.0, 38.0, 4, "74% C 2p, 25% H 1s"], [12.5, 26.5, 2, "86% C 2p"], [13.3, 31.1, 2, "63% C 2p, 34% H 1s"], [13.8, 26.6, 8, "60% C 2p, 37% H 1s"], [14.1, 25.2, 2, "60% C 2p, 35% H 1s"], [14.1, 27.5, 4, "68% C 2p, 26% H 1s"], [14.3, 33.0, 2, "72% C 2p, 24% H 1s"], [15.1, 21.9, 2, "56% C 2p, 23% Sn 5s"], [15.3, 31.9, 2, "47% C 2p, 33% H 1s"], [15.3, 35.5, 2, "88% C 2p"], [16.8, 27.2, 2, "61% C 2p, 27% H 1s"], [18.8, 38.3, 2, "51% C 2p, 28% C 2s"], [19.5, 38.6, 2, "52% C 2p, 29% C 2s"], [21.4, 38.8, 2, "48% C 2s, 27% C 2p"], [21.8, 33.5, 4, "52% C 2s, 39% H 1s"], [22.3, 30.5, 2, "50% C 2s, 33% H 1s"], [23.3, 42.8, 2, "59% C 2s, 27% C 2p"], [23.9, 40.2, 2, "60% C 2s, 25% C 2p"], [26.2, 39.5, 2, "73% C 2s"], [279.4, 435.5, 20, "99% C 1s", "DFT's"]], "BEB_cross_section_Å²": {"10 eV": 0.573, "12 eV": 2.13, "15 eV": 5.63, "20 eV": 12.9, "30 eV": 23.0, "50 eV": 30.4, "70 eV": 31.5, "100 eV": 30.1, "200 eV": 23.3, "500 eV": 13.4, "1000 eV": 8.03}, "its_peak": {"eV": 68, "Å²": 31.5}, "BEB_rate_coefficient_for_Maxwellian_electrons_m³_per_s": {"kT = 2 eV": 1.2e-15, "kT = 3 eV": 8.1e-15, "kT = 5 eV": 4.8e-14, "kT = 10 eV": 2.4e-13}, "agreement": "Its first level, at 8.18 eV, is 2% above ωB97M-V's vertical ionisation energy. Its peak is 13% above that on Hartree–Fock's levels, and its rate at kT = 3 eV is 18% above theirs."}, "in_ωB97M-V": {"dipole_moment_D": 0.78, "mean_polarisability_Å³": 23.9}, "atoms_in_ωB97X-D3(BJ)_Å": "Sn 0.000 0.000 0.000; C -2.010 -0.485 0.519; H -2.086 -1.532 0.849; H -2.666 -0.346 -0.353; H -2.371 0.162 1.333; C 1.275 -0.136 1.709; H 0.932 0.543 2.503; H 2.308 0.133 1.444; H 1.277 -1.162 2.108; C 0.688 -1.285 -1.556; H 0.637 -2.338 -1.244; H 0.062 -1.155 -2.452; H 1.730 -1.052 -1.823; C -2.260 2.349 -1.835; C -3.107 2.344 -2.944; C -2.602 2.067 -4.216; C -1.240 1.796 -4.364; C -0.395 1.802 -3.254; C -0.888 2.079 -1.968; C 0.008 2.015 -0.766; H -2.668 2.567 -0.842; H -4.171 2.561 -2.813; H -3.265 2.064 -5.086; H -0.830 1.580 -5.355; H 0.670 1.587 -3.382; H -0.336 2.693 0.029; H 1.043 2.289 -1.020", "run_times": ["ωB97X-D3(BJ) relaxations of a neutral species, with its vibrations, and its single points in four functionals and with spin–orbit coupling, and its ions at that structure, its Hartree–Fock orbitals and its dipole in small fields, in PySCF (27 atoms): 1,036 s on 16 vCPUs (AMD EPYC).", "ωB97X-D3(BJ) single points of a neutral and its cation, with the neutral's Hartree–Fock orbitals and G0W0 levels, in PySCF (27 atoms): 207 s on 16 vCPUs (Intel Xeon)."]}